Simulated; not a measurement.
{"formula": "La5RhS4", "space_group": "I4/mmm", "property": "electric field gradients and quadrupole couplings", "method": {"name": "r²SCAN+rVV10", "program": "dft", "known_error": "In our tests on 74 crystals, 83 quadrupole couplings of various elements lay typically 10% from the measured ones, and within 25% four times in five, though small ones can be far off."}, "notes": ["The gradients are for atoms at rest. Vzz is the tensor's principal value of largest size. A coupling is the size of eQVzz/h, for the isotope's tabulated quadrupole moment Q (Stone, IAEA, INDC(NDS)-0833, 2021). A site's number counts its element's sites in the structure's order."], "caution": "Some of these results are doubtful; see the notes after them.", "structure": {"cell": {"a": 4.162, "c": 29.369}, "sites": [["La", "2a", 0, 0, 0], ["La", "4e", 0, 0, 0.2018], ["La", "4e", 0, 0, 0.4018], ["Rh", "2b", 0, 0, 0.5], ["S", "4e", 0, 0, 0.1015], ["S", "4e", 0, 0, 0.3018]], "relaxed_in": "r²SCAN+rVV10", "starting_structure": "a calculated one from the Alexandria database"}, "values": {"sites": {"La1": {"Vzz_1e21_V_per_m2": -2.14, "asymmetry": 0.0, "Vzz_axis": "along c (towards a neighbouring S)", "isotope": "139La", "quadrupole_coupling_size_MHz": 10.7, "highest_NQR_line_MHz": 2.29}, "La2": {"Vzz_1e21_V_per_m2": -1.12, "asymmetry": 0.0, "Vzz_axis": "along c (towards a neighbouring S)", "isotope": "139La", "quadrupole_coupling_size_MHz": 5.57, "highest_NQR_line_MHz": 1.19}, "La3": {"Vzz_1e21_V_per_m2": 2.64, "asymmetry": 0.0, "Vzz_axis": "along c (along its bonds to Rh and S)", "isotope": "139La", "quadrupole_coupling_size_MHz": 13.2, "highest_NQR_line_MHz": 2.82}, "Rh": {"Vzz_1e21_V_per_m2": 8.56, "asymmetry": 0.0}, "S1": {"Vzz_1e21_V_per_m2": -0.57, "asymmetry": 0.0, "isotope": "33S", "quadrupole_coupling_size_MHz": 0.965, "highest_NQR_line_MHz": 0.482}, "S2": {"Vzz_1e21_V_per_m2": -0.02}}}, "ground_state": {"method": "r²SCAN+rVV10", "program": "dft", "energy_above_hull_meV_per_atom": 37, "magnetic_order": "none"}, "notes_on_the_results": {"notes": ["At La2, a coarser mesh of k-points changes the gradient by 12%.", "At Rh, S1 and S2, a coarser mesh of k-points may change the gradient by up to a quarter, or by 0.04 × 10²¹ V/m² where it is small.", "At S2 the asymmetry comes out as 0.00, and 33S's coupling and highest NQR line as 0.031 and 0.015 MHz. Only Vzz is given as a value, and it shows only that the gradient is near zero, since in a metal so small a one may be mostly the k-mesh's noise."]}, "run_times": {"this_property": ["r²SCAN+rVV10 single point with electric field gradients, 2 runs (10 atoms): 10 s (675 k-points) and 18 s (1,600 k-points) on 16 vCPUs (AMD EPYC)."]}}